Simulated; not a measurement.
{"formula": "Na2CuSb2", "space_group": "C2/m", "property": "plasma frequency and Fermi velocity", "method": {"name": "r²SCAN+rVV10", "program": "The DFT code and BoltzTraP2 26.3.1", "known_error": "In our tests on 28 metals, its plasma frequencies missed the measured ones by 13% in the median and were mostly too high, most of all in the magnets Fe and FeSn, at 1.7 and 2.6 times the measured."}, "notes": ["BoltzTraP2 interpolated the bands from 248 irreducible k-points. The sums over the Fermi surface are at 300 K, without spin–orbit coupling. The plasma frequency is Drude's, unscreened. All electrons are taken to have one mean free path λ, which isn't calculated. Correlations that make electrons heavier are left out."], "structure": {"cell": {"a": 11.2, "b": 4.549, "c": 10.847, "beta": 119.47}, "sites": [["Na", "4i", 0.0057, 0, 0.1757], ["Na", "4i", 0.1886, 0, 0.6028], ["Cu", "4i", 0.2789, 0, 0.1414], ["Sb", "4i", 0.3531, 0, 0.9387], ["Sb", "4i", 0.4886, 0, 0.6239]], "relaxed_in": "r²SCAN+rVV10", "starting_structure": "a calculated one from the Alexandria database"}, "values": {"plasma_frequency_eV": 3.11, "rms_fermi_velocity_1e5_m_per_s": 5.54, "resistivity_times_mean_free_path_1e-16_ohm_m2": 29.1, "lowest_plasma_frequency_eV": 2.28, "highest_plasma_frequency_eV": 3.81, "resistivity_times_mean_free_path_along_best_axis_1e-16_ohm_m2": 20.1, "resistivity_times_mean_free_path_along_worst_axis_1e-16_ohm_m2": 52.8}, "ground_state": {"method": "r²SCAN+rVV10", "program": "dft", "energy_above_hull_meV_per_atom": 31, "magnetic_order": "none"}, "notes_on_the_results": {"notes": ["The plasma frequency is 3.81 eV along b, 3.04 at 12° from a and 2.28 at 12° from the normal to the ab plane, with a root mean square of 3.11. On their own k-mesh, these sums have 0.29 states per eV and atom at the Fermi level.", "The resistivity times λ is 20.1 × 10⁻¹⁶ Ω m² along b, 29.1 at 10° from a and 52.8 at 10° from the normal to the ab plane, with a harmonic mean of 29.1."]}, "run_times": {"this_property": ["r²SCAN+rVV10 single point with band energies, 3 runs (10 atoms, 225 k-points): from 12 s (bands at 112 k-points) to 27 s (bands at 320 k-points) on 16 vCPUs (Intel Xeon), summing to 62 s.", "BoltzTraP2, band interpolation and Boltzmann transport, 2 runs (10 atoms, 4 bands): 5 s (112 irreducible k-points) and 5 s (248 irreducible k-points) on 4 vCPUs (AMD EPYC).", "Together these used 17 vCPU-minutes."]}}